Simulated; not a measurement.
{"formula": "Hf4ZnSnN2", "space_group": "P-6m2", "property": "optical response and colour of a metal", "method": {"name": "r²SCAN", "program": "dft", "known_error": "In our tests on 21 metals, its reflectance near 633 nm missed the measured one by 4 percentage points in the median, but by 19 to 28 in copper, TiN and AuAl₂, and in an earlier test by 38 in VN."}, "notes": ["The spectrum is that of independent particles, without local fields or spin–orbit coupling. The free electrons' damping isn't calculated, but taken as 0.1 eV. The transitions between bands are smeared by 0.1 eV, and their lifetimes, which would smooth peaks and dips, are left out.", "A reflectance is a flat surface's at normal incidence, and the colour is that of its mirror reflection in daylight. They and ε are means over polarisations. The film is free-standing and has that mean ε, and the sunlight is AM1.5G. The sphere is far smaller than the wavelength, and a value for a range is a mean over photon energy.", "The lowest plasmon is taken as the first energy at which ε₁ rises through zero with an ε₂ under 2, or under 5 if that zero is sharp. The strongest peak of energy loss can lie far higher. Over 8 eV ε₁ often grazes zero, so the plasmon can be many eV wide, and another zero could have counted. Its energy hasn't been tested against measurement."], "values": {"unscreened_plasma_energy_of_free_electrons_eV": 3.76, "least_unscreened_plasma_energy_over_polarisations_eV": 1.86, "polarisation_of_plasmon_and_onset": "across c", "lowest_plasmon_eV": 16.48, "interband_onset_eV": null, "reflectance_percent": {"450 nm": 51, "550 nm": 51, "633 nm": 55, "650 nm": 55}, "permittivity_at_633_nm": {"ε1": -2.6, "ε2": 18}, "interband_ε2": {"0.5 eV": 62, "0.75 eV": 35, "1 eV": 37, "1.25 eV": 41, "1.5 eV": 29, "2 eV": 17, "3 eV": 14, "5 eV": 5.9}, "plasmonic_quality_−ε1/ε2_at_633_nm": 0.15, "colour_CIELAB": {"L*": 77, "a*": 2, "b*": 1, "C*": 2}, "sunlight_absorbed_by_an_opaque_piece_percent": 41, "daylight_through_a_10_nm_film_percent": 26, "width_of_hyperbolic_range_eV": 0.0, "absorption_of_a_small_sphere_in_water_um2_per_um3": {"400 to 700 nm": 16, "700 to 1350 nm": 4.6}, "mean_interband_ε2_from_800_to_2500_nm": 38}, "structure": {"cell": {"a": 3.241, "c": 14.109}, "sites": [["Hf", "2g", 0, 0, 0.3312], ["Hf", "2h", "1/3", "2/3", 0.1551], ["Zn", "1a", 0, 0, 0], ["Sn", "1d", "1/3", "2/3", 0.5], ["N", "2i", "2/3", "1/3", 0.2405]], "relaxed_in": "r²SCAN", "starting_structure": "a calculated one from the Open Quantum Materials Database"}, "ground_state": {"method": "r²SCAN", "program": "dft", "energy_above_hull_meV_per_atom": 98, "magnetic_order": "none"}, "notes_on_the_results": {"notes": ["The free electrons' plasma energy is 3.76 eV (4.4 across c and 1.9 along c). The plasmon is given for light polarised across c, where the crystal conducts best. That polarisation's ε₁ first rises through zero at 0.84 eV, but with an ε₂ of 34 that is too damped to count as a plasmon. The lowest zero that is sharp, or has little loss, is the plasmon at 16.48 eV.", "For light polarised across c, the ε₂ of the transitions between bands is already over 1 at 0.3 eV, the lowest energy that is looked at, so no onset is given. A clear window, in which it stays under 1 just above the plasmon, is looked for only where the plasmon lies under 5 eV.", "At 633 nm, by axis, ε is −4.2 + 18i across c and 0.75 + 16i along c. Depending on the polarisation, it reflects 57% across c and 49% along c, a contrast of 8 points.", "The absorption of a small sphere of it in water has no strong, clear peak between 0.5 and 5 eV, but rises to 68 μm² per μm³ by 5 eV. The sphere's plasmon needs ε₁ near −3.5 and a small ε₂.", "From 1.92 eV to 3.04 eV, ε₁ is negative for one polarisation and positive for another, and that is the widest of several such stretches. But to count as hyperbolic it has to be larger in size than ε₂ in both, and no such range is 0.05 eV wide. Within that stretch it comes nearest at 2.52 eV, where ε is −2.7 + 16i across c and 4.5 + 15i along c."]}, "run_times": {"this_property": ["r²SCAN single point with independent-particle optics (8 atoms, 507 k-points, 130 bands, k·p interpolation between the k-points): 77 s on 4 vCPUs (AMD EPYC)."]}}